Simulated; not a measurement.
{"formula": "CaHf2Ni9", "space_group": "R-3m", "property": "magnetic ground state among collinear orders", "method": {"name": "r²SCAN", "program": "dft", "known_error": "On metals of V to Ni other than oxides and halides in our tests, it told rightly whether a magnet has a net moment or is an antiferromagnet in 82 of 96, made strong magnets' net moments 14% too large on average, and gave moments to 13 of 22 that have no magnetic order. Its competing phases and elements may have used any of our builds. Put on one zero, their energies agreed within 0.13 meV per atom in nine of ten, but about one magnetic run in fifty ended in another state."}, "notes": ["The moments are spins alone, and a site's is that within a sphere whose radius is about 0.4 of its atom's shortest bond.", "A label such as Ni1 counts that element's sites, in the structure's order.", "The values with spin–orbit coupling rest on a further run, with no atom moved and the spins started along c. All the others leave it out.", "Moments that are too large can reverse the polarisation's sign, as they do in iron.", "In our tests r²SCAN made most magnetic metals' net moments too large, a few by over half. A weak moment can be several times too large, and even a large one may not be real."], "caution": "Some of these results are doubtful; see the notes after them.", "structure": {"cell": {"a": 4.85, "c": 23.419}, "sites": [["Ca", "3a", 0, 0, 0], ["Hf", "6c", 0, 0, 0.1399], ["Ni", "3b", 0, 0, 0.5], ["Ni", "6c", 0, 0, 0.3336], ["Ni", "18h", 0.1637, 0.8363, 0.2478]], "relaxed_in": "r²SCAN", "starting_structure": "a calculated one from the Alexandria database"}, "values": {"magnetic_order": "ferromagnetic", "kind_of_order_is_decided_in_this_method": false, "net_moment_μB_per_formula_unit": 1.47, "magnetisation_T": 0.11, "site_moments_μB": {"Hf": -0.06, "Ni1": 0.14, "Ni2": 0.35, "Ni3": 0.2}, "spin_polarisation_at_fermi_level_percent": -51, "with_spin_orbit": {"sizes_of_spin_moments_μB": {"Ni": {"from": 0.13, "to": 0.35}}, "net_spin_moment_μB_per_formula_unit": 1.38}, "without_it_on_the_same_k_points": {"sizes_of_spin_moments_μB": {"Ni": {"from": 0.14, "to": 0.35}}, "net_spin_moment_μB_per_formula_unit": 1.39}, "list_of_orders": [{"order": "parallel spins", "energy_meV_per_magnetic_atom": 0}, {"order": "spins opposed in none of the Ni2–Ni3 pairs at 2.45 Å and all of the Ni3–Ni3 pairs at 4.06 Å", "energy_meV_per_magnetic_atom": 3.1}, {"order": "spins opposed in all of the Ni2–Ni3 pairs at 2.45 Å and none of the Ni3–Ni3 pairs at 4.06 Å (0.2 μB on only 1/9 of the Ni)", "energy_meV_per_magnetic_atom": 5.2}]}, "ground_state": {"method": "r²SCAN", "program": "dft", "energy_above_hull_meV_per_atom": 67}, "notes_on_the_results": {"notes": ["By their coarse meshes of k-points, the list's energies can be several meV off.", "The polarisation is averaged over about 0.1 eV, and is negative since it favours the minority spin.", "The magnetic order is undecided, since the lowest states are too close to rank with confidence. One of them has opposed spins and no net moment, and the values are for another. DFT often gives a metal weak moments that the real one lacks, so this one's may not be real.", "This is the lowest state found from 32 collinear starts. The list's distances and energies, per magnetic atom, are from rougher runs with fewer k-points, on the structure relaxed from parallel spins. With the two compared states relaxed and with the full k-points, the best other state lies 3.4 meV per magnetic atom higher. The list leaves out the state without moments, which lies at +6.7. The atoms that count as magnetic here are 8/9 of the Ni."]}}